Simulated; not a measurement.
{"formula": "ZrIr", "space_group": "Pm-3m", "property": "relaxed structure and ground state", "method": {"name": "revPBE+D3", "program": "dft", "in_general": "The crystal is relaxed with density functional theory in a plane-wave PAW code, using revPBE+D3, with spin. That is revPBE, a GGA functional, with the D3(BJ) correction for dispersion forces. DFT starts from a learned potential's guess (PET-MAD or PET-OMat) where that lies near the starting structure, and from the starting structure too where the guess goes far. A few collinear magnetic orders are tried wherever a moment survives, and the relaxation keeps the starting symmetry unless such an order lowers it. All this is at 0 K, for perfectly ordered crystals, without zero-point energy, spin–orbit coupling or a Hubbard U."}, "values": {"volume_Å3_per_atom": 17.27, "density_g_per_cm3": 13.63, "formation_energy_eV_per_atom": -0.785, "band_gap_eV": 0.0, "magnetic_order": "none"}, "structure": {"cell": {"a": 3.256}, "sites": [["Zr", "1a", 0, 0, 0], ["Ir", "1b", 0.5, 0.5, 0.5]], "relaxed_in": "revPBE+D3", "starting_structure": "a calculated one from the Materials Project", "before_relaxation": {"space_group": "Pm-3m", "cell": {"a": 3.317}, "sites": [["Zr", "1a", 0, 0, 0], ["Ir", "1b", 0.5, 0.5, 0.5]]}}, "notes_on_the_results": {"notes": ["Relaxed ZrIr: space group Pm-3m, 2 atoms in the primitive cell, 17.27 Å³ per atom, 13.63 g/cm³", "Neighbours: Zr has 8 Ir at 2.82 Å and 6 Zr at 3.26 Å. Ir has 8 Zr at 2.82 Å and 6 Ir at 3.26 Å.", "Formation energy: −0.785 eV per atom, from hcp Zr (space group P6_3/mmc) and fcc Ir (space group Fm-3m).", "Magnetism: no moments. No lower state came from starting with parallel or opposed spins.", "Band gap (revPBE+D3): none, so it is a metal. The density of states at the Fermi level, averaged over about 0.1 eV, is 0.90 per eV per atom."]}, "run_times": {"this_calculation": ["The learned potential PET-MAD, first guess at the structure, which DFT may not use (2 atoms): 11 s on 4 vCPUs (Intel Xeon).", "revPBE+D3 single point, 13 runs: from 3 s (2 atoms, 256 k-points, spin-polarised) to 13 s (4 atoms, 1,024 k-points, spin-polarised, light settings) on 4 vCPUs (AMD EPYC), summing to 98 s.", "revPBE+D3 relaxation, 2 runs (2 atoms): 10 s (2,916 k-points, 6 steps) and 18 s (6,912 k-points, 5 steps) on 4 vCPUs (AMD EPYC).", "revPBE+D3 single point with band energies (2 atoms, 1,372 k-points, bands at 204 k-points): 6 s on 4 vCPUs (AMD EPYC).", "s-dftd3, D3 dispersion energies at several volumes (2 atoms): 2 s on 4 vCPUs (AMD EPYC).", "Together these used 9.7 vCPU-minutes."]}}